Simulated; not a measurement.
{"formula": "Cu3B6O12·H2O", "space_group": "Fdd2", "property": "electric field gradients and quadrupole couplings", "method": {"name": "r²SCAN+U (U = 3 eV on Cu)", "program": "dft", "known_error": "In our tests on 74 crystals, none a known magnet or with a U, 83 quadrupole couplings lay typically 10% from the measured ones, but small ones can be far off, and in four salts with nearly degenerate d orbitals Fe's Mössbauer splittings were mostly 1.6 to 3 times too large."}, "notes": ["The gradients are for atoms at rest. Vzz is the tensor's principal value of largest size. A coupling is the size of eQVzz/h, for the isotope's tabulated quadrupole moment Q (Stone, IAEA, INDC(NDS)-0833, 2021). A site's number counts its element's sites in the structure's order.", "The gradients are those of the magnetic state, whose order, uneven filling of the orbitals or slight distortion can give a site a gradient or an asymmetry that the structure's symmetry forbids. Where it makes a site's atoms differ, the largest is given. An NQR line leaves out the hyperfine field of that order, which would split it.", "Our tests had no ²H. Where water or a CH₃, NH₃ or NH₄ group turns, a measured coupling is an average, and can be far smaller.", "The remaining notes are on the crystal's structure and ground state.", "In our tests on ten oxides and oxychlorides of divalent Cu, the gap in r²SCAN with a U missed measured ones by 0.4 eV on average, and was from 1.0 too narrow to 0.4 too wide.", "r²SCAN+U can choose the wrong magnetic order, or give one to a crystal that really has none."], "caution": "Some of these results are doubtful; see the notes after them.", "structure": {"cell": {"a": 16.151, "b": 16.573, "c": 5.649}, "sites": [["Cu", "8a", 0, 0, 0], ["Cu", "16b", 0.0903, 0.1717, 0.611], ["H", "16b", 0.0241, 0.0419, 0.4727], ["B", "16b", 0.0173, 0.3322, 0.6805], ["B", "16b", 0.0833, 0.2706, 0.0402], ["B", "16b", 0.122, 0.3776, 0.3601], ["O", "8a", 0, 0, 0.3778], ["O", "16b", 0.0026, 0.2488, 0.6066], ["O", "16b", 0.0416, 0.3855, 0.4806], ["O", "16b", 0.0606, 0.1376, 0.2838], ["O", "16b", 0.0824, 0.3332, 0.8589], ["O", "16b", 0.1156, 0.0488, 0.99], ["O", "16b", 0.1216, 0.1963, 0.9416]], "relaxed_in": "r²SCAN+U (U = 3 eV on Cu)", "starting_structure": "a calculated one from the Materials Project"}, "values": {"sites": {"Cu1": {"Vzz_1e21_V_per_m2": -20.5, "asymmetry": 0.11, "Vzz_axis": "along c (towards a neighbouring O)", "isotope": "63Cu", "quadrupole_coupling_size_MHz": 109, "highest_NQR_line_MHz": 54.6}, "Cu2": {"Vzz_1e21_V_per_m2": -10.4, "asymmetry": 0.16, "Vzz_axis": "at 87° to its shortest bond (to O)", "isotope": "63Cu", "quadrupole_coupling_size_MHz": 55.6, "highest_NQR_line_MHz": 27.9}, "H": {"Vzz_1e21_V_per_m2": 4.4, "asymmetry": 0.09, "isotope": "2H", "quadrupole_coupling_size_MHz": 0.304, "highest_NQR_line_MHz": 0.235}, "B1": {"Vzz_1e21_V_per_m2": -0.111, "asymmetry": 0.54, "isotope": "11B", "quadrupole_coupling_size_MHz": 0.109, "highest_NQR_line_MHz": 0.057}, "B2": {"Vzz_1e21_V_per_m2": -0.126, "asymmetry": 0.85, "isotope": "11B", "quadrupole_coupling_size_MHz": 0.123, "highest_NQR_line_MHz": 0.069}, "B3": {"Vzz_1e21_V_per_m2": 0.135, "asymmetry": 0.53, "isotope": "11B", "quadrupole_coupling_size_MHz": 0.132, "highest_NQR_line_MHz": 0.069}, "O1": {"Vzz_1e21_V_per_m2": -15.5, "asymmetry": 0.68, "isotope": "17O", "quadrupole_coupling_size_MHz": 9.61, "highest_NQR_line_MHz": 2.68}, "O2": {"Vzz_1e21_V_per_m2": -12.3, "asymmetry": 0.27, "isotope": "17O", "quadrupole_coupling_size_MHz": 7.59, "highest_NQR_line_MHz": 2.24}, "O3": {"Vzz_1e21_V_per_m2": -10.1, "asymmetry": 0.49, "isotope": "17O", "quadrupole_coupling_size_MHz": 6.27, "highest_NQR_line_MHz": 1.8}, "O4": {"Vzz_1e21_V_per_m2": -10.6, "asymmetry": 0.26, "isotope": "17O", "quadrupole_coupling_size_MHz": 6.58, "highest_NQR_line_MHz": 1.95}, "O5": {"Vzz_1e21_V_per_m2": -10.4, "asymmetry": 0.39, "isotope": "17O", "quadrupole_coupling_size_MHz": 6.45, "highest_NQR_line_MHz": 1.88}, "O6": {"Vzz_1e21_V_per_m2": -10.5, "asymmetry": 0.53, "isotope": "17O", "quadrupole_coupling_size_MHz": 6.47, "highest_NQR_line_MHz": 1.85}, "O7": {"Vzz_1e21_V_per_m2": -9.7, "asymmetry": 0.43, "isotope": "17O", "quadrupole_coupling_size_MHz": 6.0, "highest_NQR_line_MHz": 1.74}}}, "ground_state": {"method": "r²SCAN+U", "program": "dft", "energy_above_hull_meV_per_atom": 21, "magnetic_order": "ferrimagnetic", "kind_of_order_is_decided_in_this_method": false}, "notes_on_the_results": {"notes": ["By Löwdin's projections, Cu1's d orbitals hold 9.25 electrons, and dxy + dx²−y² − (dxz + dyz)/2 − dz² is −0.69, with z along the axis of Vzz; Cu2's d orbitals hold 9.26 electrons, and dxy + dx²−y² − (dxz + dyz)/2 − dz² is −0.66, with z along the axis of Vzz. These counts move charge from anions to cations, so they compare only between sites with like neighbours, and to about 0.03 electron. A positive imbalance makes Vzz more positive, but uneven p orbitals, which aren't counted, often outweigh it.", "Where the asymmetry is near 1, Vzz's sign and axis say little.", "The remaining notes are on the crystal's structure and ground state.", "The magnetic order is undecided, since the lowest states are too close to rank with confidence.", "The gap depends on the order: in r²SCAN+U and on the same k-points, another state, with opposed spins and no net moment, has a gap that is 0.09 eV wider.", "The electrons with a U may settle in several states, and this is the lowest that a search found in this cell."]}, "run_times": {"this_property": ["r²SCAN+U single point with electric field gradients (48 atoms, 160 k-points, spin-polarised): 2.8 min on 16 vCPUs (AMD EPYC).", "r²SCAN+U single point (48 atoms, 160 k-points, spin-polarised): 3.0 min on 16 vCPUs (AMD EPYC).", "Together these used 92 vCPU-minutes."]}}